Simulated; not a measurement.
{"formula": "ZrO2", "space_group": "Pnma", "property": "relaxed structure and formation energy", "method": {"name": "r²SCAN", "program": "dft", "known_error": "On oxides and halides in our tests, it missed measured formation enthalpies by 0.07 eV per atom and volumes by 1% on average. Its competing phases and elements may have used any of our builds. Put on one zero, their energies agreed within 0.13 meV per atom in nine of ten, but about one magnetic run in fifty ended in another state."}, "notes": ["A learned potential took the relaxation's first steps, and DFT finished it. No distortion of lower symmetry was looked for, except any that an order of spins or orbitals brings, so the crystal may be unstable against one.", "The hull is built from a list of measured and predicted phases of these elements, in the same method. Most of those were relaxed by a learned potential and then loosely by DFT, which in a few left the potential's cell as it was.", "In our tests the cohesive energies of 22 transition metals missed by 0.4 eV per atom on average, and a compound carries its elements' errors in proportion.", "A label such as O1 counts that element's sites, in the structure's order.", "The formation energy is relative to ω-Zr (lower in r²SCAN than its usual form) and O₂ molecules.", "The gap in r²SCAN is typically 20 to 30% too narrow, by our tests."], "caution": "Some of these results are doubtful; see the notes after them.", "values": {"formation_energy_eV_per_atom": -3.713, "energy_above_hull_meV_per_atom": 29, "cohesive_energy_eV_per_atom": 7.5, "band_gap_eV": 4.03, "gap_is_direct": false, "least_direct_gap_eV": 4.35, "density_g_per_cm3": 5.98, "volume_Å3_per_atom": 11.4, "magnetic_order": "none", "dimensions_of_bonding": 3, "is_polar": false, "nearest_neighbours_Å": {"Zr–O": 2.08}, "neighbours": {"Zr": "7 O at 2.08 to 2.32 Å [1 more O at 2.95 Å]", "O1": "4 Zr (1 at 2.08, 1 at 2.15 and 2 at 2.32 Å)", "O2": "3 Zr (2 at 2.08 and 1 at 2.19 Å)"}, "shortest_distances_of_other_pairs_Å": {"Zr–Zr": 3.49}, "lowest_mixture_of_other_formulas": [{"formula": "Zr7O13", "space_group": "P-1", "share_of_atoms": 0.952, "formation_energy_eV_per_atom": -3.545, "structure_is_by_analogy": true}, {"formula": "O2", "space_group": "C2/m", "share_of_atoms": 0.048, "formation_energy_eV_per_atom": -0.028, "structure_is_from": "the Materials Project"}], "energy_above_that_mixture_meV_per_atom": -335}, "measured": ["Measured on ZrO2 (phase not stated): band gap 5.8 eV.", "Measured on ZrO2 (phase not stated): band gap 5.8 eV (gate oxide).", "Measured on ZrO2 (monoclinic, P21/c): cohesive energy 7.63 eV per atom (atomization enthalpy at 298 K, thermochemical cycle).", "Measured on ZrO2 (phase not stated): cohesive energy 7.573 eV per atom (heats of formation).", "Measured on ZrO2 (P21/c): cohesive energy 7.59 eV per atom (atomization enthalpy at 298 K, from measured heats, thermochemical cycle).", "Measured on ZrO2 (monoclinic baddeleyite, P21/c): density 5850 kg/m³ (298 K).", "Measured on ZrO2 (phase not stated): density 6.1 g/cm³ (structural zirconia ceramic).", "Measured on ZrO2 (α, P21/c): density 5.68 g/cm³.", "Measured on ZrO2 (baddeleyite, P21/c): formation enthalpy -1097.5 kJ/mol (298.15 K).", "Measured on ZrO2 (monoclinic, P21/c): formation enthalpy -261.5 kcal/mol (298 K).", "Measured on ZrO2 (phase not stated): formation enthalpy -1100.6 kJ/mol (298 K).", "Measured on ZrO2 (monoclinic, P21/c): smallest direct gap 5.3 eV (electron energy loss spectroscopy).", "Measured on ZrO2 (P21/c): volume 11.73 Å³/atom (298 K, diffraction).", "Measured on ZrO2 (P21/c): volume 11.74 Å³/atom (diffraction).", "Measured on ZrO2 (P21/c): volume 11.70 Å³/atom (diffraction)."], "structure": {"cell": {"a": 10.404, "b": 3.487, "c": 3.771}, "sites": [["Zr", "4c", 0.1198, 0.25, 0.2513], ["O", "4c", 0.0275, 0.25, 0.7412], ["O", "4c", 0.2841, 0.25, 0.6131]], "relaxed_in": "r²SCAN", "before_relaxation": {"source": "a calculated one from the Materials Project", "space_group": "Pnma", "cell": {"a": 10.374, "b": 3.475, "c": 3.793}, "sites": [["Zr", "4c", 0.1193, 0.25, 0.2499], ["O", "4c", 0.0265, 0.25, 0.7401], ["O", "4c", 0.2844, 0.25, 0.5987]]}}, "notes_on_the_results": {"notes": ["Through its 7 O, Zr shares edges with 6 Zr, and corners with 6 Zr.", "The crystal lies 29 meV per atom above another structure of this formula, a measured one (COD 2300296) in space group P2_1/c. That structure has a formation energy of −3.742 eV per atom and 11.8 Å³ per atom, and is listed with 12 atoms in its primitive cell. On its own mesh of k-points, that structure's gap is 4.2 eV in r²SCAN.", "No moments survive from a start with parallel spins.", "The band gap is indirect, from Γ to a point near k = (0.42, 0.31, 0). The least direct gap lies at a point near k = (0.28, 0.23, 0). Here k is in the reciprocal axes of the conventional cell."]}, "run_times": {"relaxation_and_ground_state": ["The learned potential PET-MAD, first guess at the structure, which DFT may not use (12 atoms): 16 s on 4 vCPUs (Intel Xeon).", "r²SCAN single point, 2 runs (12 atoms): 11 s (72 k-points, spin-polarised) and 11 s (270 k-points) on 4 vCPUs (Intel Xeon).", "r²SCAN relaxation (12 atoms, 72 k-points, 7 steps): 13 s on 4 vCPUs (Intel Xeon).", "r²SCAN single point with band energies, 3 runs (12 atoms, 72 k-points): from 8 s (bands at 10 k-points) to 16 s (bands at 111 k-points) on 4 vCPUs (Intel Xeon), summing to 33 s.", "Together these used 5.6 vCPU-minutes."]}}